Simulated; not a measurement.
{"formula": "YbTe2", "space_group": "P4/nmm", "property": "band gap", "method": {"name": "HSE06, without phonons or spin–orbit coupling", "program": "dft", "known_error": "In our tests HSE06 closed several narrow gaps, of up to 0.3 eV, and an optical one of 0.75 eV. A zero can also be false where the real crystal has a lower symmetry."}, "notes": ["The calculation keeps the crystal's symmetry, so it could miss a gap that needs orbitals or charges to order, or atoms to pair.", "The remaining notes are on the crystal's structure and ground state.", "r²SCAN binds trivalent Yb too weakly, by about 0.6 eV for each Yb atom beyond its usual error, and divalent YbCl₂ by 0.4, in our tests against measurement. It also puts Yb's filled 4f levels too high, which narrows the gap of a compound of divalent Yb or closes it."], "caution": "Some of these results are doubtful; see the notes after them.", "structure": {"origin_choice": 2, "cell": {"a": 4.336, "c": 9.248}, "sites": [["Yb", "2c", 0.25, 0.25, 0.2902], ["Te", "2a", 0.75, 0.25, 0], ["Te", "2c", 0.25, 0.25, 0.6323]], "relaxed_in": "r²SCAN+rVV10", "starting_structure": "a calculated one from the Materials Project"}, "values": {"band_gap_eV": 0.0}, "ground_state": {"method": "r²SCAN+rVV10", "program": "dft", "energy_above_hull_meV_per_atom": 46, "band_gap_eV": 0.0, "band_gap_with_spin_orbit_eV": 0.0, "magnetic_order": "antiferromagnetic", "kind_of_order_is_decided_in_this_method": false}, "notes_on_the_results": {"notes": ["HSE06 loses the moments that r²SCAN+rVV10 has, so its result is for a state without any.", "The remaining notes are on the crystal's structure and ground state.", "The magnetic order is undecided, since the lowest states are too close to rank with confidence. DFT often gives a metal weak moments that the real one lacks, so this one's may not be real.", "In its magnetic order, a distortion strains the crystal by up to 0.6% and shifts atoms by up to 0.02 Å, which is averaged out in the structure that is given.", "With an open 4f shell on Yb, the crystal may really have a gap: in our tests r²SCAN left none in NaYbS₂, to which HSE06 gave 2.2 eV.", "Spin–orbit coupling takes the ground state's density of states at the Fermi level from 1.56 to 2.07 per eV per atom. So large a change may come from a sharp peak, and is then unreliable.", "Spin–orbit coupling takes the ground state's largest spin moment from 0.36 to 0.25 μB."]}, "run_times": {"this_property": ["HSE06 single point with band energies (12 atoms, 48 k-points, bands at 14 k-points, spin-polarised): 21 min on 16 vCPUs (AMD EPYC)."]}}